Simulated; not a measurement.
{"molecule": "GaMe3(OH2)", "what": "The cross section and rate for the ionisation of aquatrimethylgallium by electrons, with its polarisability, in the gas", "formula": "C3H11GaO", "ligands": {"Me": "methyl", "OH2": "aqua"}, "about": "Each species is calculated as one molecule in vacuum, in its lowest form found. Molecules are chosen to fill series, and some have never been made.", "series": ["The ions of MMe3(OH2), in the gas", "The ions of Ga(OH2)X3, in the gas", "The ions of GaMe3L (L neutral), in the gas", "The ions of GaMeₙ(OH2), in the gas"], "method": {"structure": "The lowest form found of the neutral, a singlet, from starts that the learned potential OrbMol-v2 proposed. It was relaxed in ωB97X-D3(BJ), in PySCF.", "cross_section": "The binary-encounter-Bethe (BEB) model of Kim and Rudd (Phys. Rev. A 50, 3954), a formula with no fitted constant, on the binding and kinetic energies of Hartree–Fock orbitals from PySCF 2.15.1. Those are in def2-TZVP. The level with the largest share (99%) of the orbital that ωB97X-D3(BJ)'s ion lacks is moved to ωB97M-V's vertical ionisation energy, as is any that lies above that, and the others keep Hartree–Fock's energies, which are often too deep. The rates depend strongly on those levels, so they're rougher than the peak. It's the total over all the ions that a collision gives, but leaves out excitation followed by autoionisation. Orbitals of like energies are listed together. Atoms beyond Ne have that basis uncontracted, and SBKJC core potentials, after Huo and Kim (Chem. Phys. Lett. 319, 576). Ionisation from those cores is left out.", "on_G₀W₀'s_levels": "The same sum, on ωB97X-D3(BJ)'s orbitals in that basis, with their binding energies from PySCF's G₀W₀ (density-fitted, by analytic continuation), and with no level moved. Each estimates a band of the photoelectron spectrum, without spin–orbit coupling, though beyond about 20 eV a real band often breaks up into satellites. Levels that DFT puts deeper than 40 eV only keep DFT's energies, and are marked so. A level's make-up is Löwdin's, in the free atoms' orbitals.", "dipole_and_polarisability": "ωB97M-V without its VV10 term, in PySCF, with all electrons in x2c-TZVPPall and diffuse functions. The polarisability is the electronic part alone, from the dipole in small static fields."}, "checks_against_measurements": ["On 13 measured peak cross sections of main-group molecules (etchants, CO2 and halides of Si, Ga, Ge and Sn), BEB on Hartree–Fock's levels is off by a mean of 1.54 Å² (20.6%), and it misses the limits that were set beforehand (20% in values, 50% in their differences, and 85% of those with the right sign). Its mean signed error is -9.8%, and its largest is 3.71 Å². Its differences between related molecules are 38% off, and 10 of the 11 that are clearly not zero have the right sign. On those 13, BEB on G₀W₀'s levels is off by 22.7%, and misses the limits too. On 7 more (alcohols, oxides of nitrogen and C2H2), which are too few to judge, the two are off by 12.5% and 20.6%, or 16.1% and 19.5% with a rough value for SiMe4.", "The rates, and the cross sections away from the peak, aren't checked.", "On 240 measured photoelectron bands up to 20 eV, of 50 small closed-shell molecules with no metal (matched in order), G₀W₀ is off by a mean of 0.24 eV (1.6%) and at most 1.0 eV, which passes the limit of 3% that was set beforehand. On 58 measured first bands of closed shells, many with heavy atoms, G₀W₀ is off by a mean of 0.15 eV (1.3%) and at most 0.5 eV, which passes the limit of 3% that was set beforehand. Radicals' aren't checked.", "On 16 measured polarisabilities (of hydrides, halides, three metallocenes and OsO4), ωB97M-V is off by a mean of 0.31 Å³ (3.6%), which passes the limit of 6% that was set beforehand, as do its trends. It had no case like this one, so this counts as unchecked."], "vertical_ionisation_energy_eV": {"ωB97M-V": 9.09, "PBE0-D3(BJ)": 8.84, "r²SCAN-D4": 8.69, "B2GP-PLYP-D3(BJ)": 9.04, "CCSD(T)": 9.18}, "Hartree–Fock_orbitals_[binding_eV,kinetic_eV,electrons]": [[9.9, 35.0, 2, "moved to the ionisation energy"], [10.0, 35.1, 2], [13.3, 36.4, 2], [13.9, 26.2, 6], [14.3, 24.8, 6], [16.3, 55.3, 2], [18.0, 55.5, 2], [21.1, 49.3, 2], [24.1, 38.1, 4], [24.7, 34.6, 2], [30.5, 347.4, 10], [38.5, 71.6, 2], [121.6, 166.8, 6], [177.6, 88.6, 2], [304.2, 435.9, 6], [561.3, 794.4, 2]], "BEB_cross_section_Å²": {"10 eV": 0.146, "12 eV": 0.725, "15 eV": 1.94, "20 eV": 5.19, "30 eV": 9.79, "50 eV": 13.7, "70 eV": 14.6, "100 eV": 14.3, "200 eV": 11.5, "500 eV": 6.95, "1000 eV": 4.31}, "its_peak": {"eV": 76, "Å²": 14.6}, "BEB_rate_coefficient_for_Maxwellian_electrons_m³_per_s": {"kT = 2 eV": {"value": 3.8e-16, "with_the_methods'_highest_and_lowest_ionisation_energies": [3.7e-16, 4.4e-16]}, "kT = 3 eV": {"value": 2.9e-15, "with_the_methods'_highest_and_lowest_ionisation_energies": [2.9e-15, 3.2e-15]}, "kT = 5 eV": {"value": 1.9e-14, "with_the_methods'_highest_and_lowest_ionisation_energies": [1.9e-14, 2e-14]}, "kT = 10 eV": {"value": 9.9e-14, "with_the_methods'_highest_and_lowest_ionisation_energies": [9.8e-14, 1e-13]}}, "on_G₀W₀'s_levels": {"G₀W₀_levels_[binding_eV,kinetic_eV,electrons,make-up]": [[9.3, 37.8, 4, "73% C 2p"], [12.4, 46.6, 2, "39% C 2p, 36% O 2p"], [13.2, 27.4, 6, "58% C 2p, 39% H 1s"], [13.6, 25.9, 6, "58% C 2p, 35% H 1s"], [14.7, 50.2, 2, "66% O 2p"], [16.4, 54.1, 2, "70% O 2p"], [20.1, 50.9, 2, "69% O 2p, 28% H 1s"], [21.2, 51.6, 4, "46% C 2s, 37% H 1s"], [21.7, 45.5, 2, "48% C 2s, 37% H 1s"], [24.7, 340.9, 10, "96% Ga 3d"], [33.7, 71.9, 2, "70% O 2s, 24% H 1s"], [103.8, 165.6, 6, "100% Ga 3p", "DFT's"], [154.7, 87.9, 2, "99% Ga 3s", "DFT's"], [278.4, 435.5, 6, "99% C 1s", "DFT's"], [524.7, 793.8, 2, "100% O 1s", "DFT's"]], "BEB_cross_section_Å²": {"10 eV": 0.184, "12 eV": 0.763, "15 eV": 2.41, "20 eV": 5.97, "30 eV": 11.0, "50 eV": 15.1, "70 eV": 15.9, "100 eV": 15.6, "200 eV": 12.6, "500 eV": 7.63, "1000 eV": 4.74}, "its_peak": {"eV": 74, "Å²": 16.0}, "BEB_rate_coefficient_for_Maxwellian_electrons_m³_per_s": {"kT = 2 eV": 4.3e-16, "kT = 3 eV": 3.4e-15, "kT = 5 eV": 2.2e-14, "kT = 10 eV": 1.1e-13}, "agreement": "Its first level, at 9.29 eV, is 2% above ωB97M-V's vertical ionisation energy without its spin–orbit shift. Its peak is 9% above that on Hartree–Fock's levels, and its rate at kT = 3 eV is 16% above theirs."}, "in_ωB97M-V": {"dipole_moment_D": 3.0, "mean_polarisability_Å³": 11.6}, "atoms_in_ωB97X-D3(BJ)_Å": "Ga 0.000 0.000 0.000; C 1.686 0.021 -1.054; H 2.027 1.043 -1.290; H 1.537 -0.493 -2.018; H 2.506 -0.509 -0.540; C -0.555 -1.665 0.908; H 0.304 -2.193 1.352; H -1.287 -1.469 1.708; H -1.030 -2.358 0.192; C -1.357 1.403 -0.377; H -0.903 2.374 -0.640; H -2.043 1.560 0.473; H -1.983 1.105 -1.235; O 0.892 1.104 1.759; H 0.425 1.949 1.808; H 1.800 1.323 1.505", "run_times": ["ωB97X-D3(BJ) relaxations of a neutral species, with its vibrations, and its single points in four functionals and with spin–orbit coupling, and its ions at that structure, its Hartree–Fock orbitals and its dipole in small fields, in PySCF (16 atoms): 286 s on 8 vCPUs (AMD EPYC).", "ωB97X-D3(BJ) single points of a neutral and its cation, with the neutral's Hartree–Fock orbitals and G0W0 levels, in PySCF (16 atoms): 102 s on 4 vCPUs (AMD EPYC)."]}